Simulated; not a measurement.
{"formula": "Hf3Ni3Bi4", "space_group": "I-43d", "property": "band gap under pressure", "method": {"name": "r²SCAN, from cells of slightly less and more volume with the shape and atoms relaxed, at 0 K", "program": "dft", "known_error": "In our tests of r²SCAN on nine mostly stiff crystals without moments, the gap's dE/d ln V was on average 1.0 eV from the measured one and its dE/dP 7 meV per GPa, though a soft crystal's error per GPa can be many times that."}, "notes": ["The slopes leave out spin–orbit coupling, which can change them.", "The remaining notes are on the crystal's structure and ground state.", "With spin–orbit coupling a gap in r²SCAN is usually too narrow, so it needn't be nearer the real one than the gap without."], "caution": "Some of these results are doubtful; see the notes after them.", "values": {"gap_slope_with_pressure_meV_per_GPa": 4.1, "gap_slope_with_log_volume_eV": -0.48, "least_direct_gap_slope_with_log_volume_eV": -1.29, "hydrostatic_bulk_modulus_GPa": 118}, "structure": {"cell": {"a": 9.269}, "sites": [["Hf", "12a", 0.375, 0, 0.25], ["Ni", "12b", 0.875, 0, 0.25], ["Bi", "16c", 0.0843, 0.0843, 0.0843]], "relaxed_in": "r²SCAN", "starting_structure": "a calculated one from the Open Quantum Materials Database"}, "ground_state": {"method": "r²SCAN", "program": "dft", "energy_above_hull_meV_per_atom": 110, "band_gap_eV": 0.71, "band_gap_with_spin_orbit_eV": 0.58, "magnetic_order": "none"}, "notes_on_the_results": {"notes": ["With 2% less and more volume (steps of 0.02 in ln V), and the shape and atoms relaxed, the pressure changes by +2.46 and −2.24 GPa, which is a bulk modulus of 118 GPa.", "The r²SCAN gap changes by +9 meV when squeezed and by −10 meV when stretched, so dE/d ln V is −0.48 eV and dE/dP is 4.1 meV per GPa.", "The least direct gap changes by +25 meV when squeezed and by −26 meV when stretched, so its dE/d ln V is −1.29 eV and its dE/dP is 10.9 meV per GPa.", "A slope of under 1 eV in the volume is within the method's error, so even its sign is unsure.", "The remaining notes are on the crystal's structure and ground state.", "The ground state's band edges weren't searched for again with spin–orbit coupling, so its gap with that may be too wide.", "Spin–orbit coupling narrows the gap in r²SCAN little, if at all. In our tests on such compounds of Pb, Bi or Po, that gap was typically 20 to 30% narrower than HSE06's, which may itself be too wide."]}, "run_times": {"this_property": ["r²SCAN relaxation in a fixed cell, 3 runs (20 atoms, 5×5×5 k-mesh): from 17 s (1 step) to 29 s (2 steps) on 16 vCPUs (Intel Xeon), summing to 63 s.", "r²SCAN single point with band energies, 3 runs (20 atoms, 4×4×4 k-mesh, bands at 11 k-points): 37 to 48 s each on 4 vCPUs (Intel Xeon), summing to 2.0 min.", "Together these used 25 vCPU-minutes."]}}